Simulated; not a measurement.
{"formula": "YAsS", "space_group": "Pnma", "property": "vacancy", "of": {"defect": "Y vacancy", "charge": 0}, "method": {"name": "r²SCAN supercell, relaxed in a fixed cell", "program": "dft", "known_error": "In 25 pure metals the vacancy's energy was 0.3 eV from the measured one on average and up to 1.1 eV off; no alloy or metallic compound was checked, and of magnetic compounds only two oxides, whose O vacancies were 0.3 and 0.9 eV too high."}, "caution": "The crystal's structure or ground state is in some doubt; see the notes after the results.", "values": {"formation_energy_with_its_atom_put_in_its_element_eV": null, "element_as": null, "change_of_net_moment_muB": null}, "structure": {"cell": {"a": 17.017, "b": 3.816, "c": 3.847}, "sites": [["Y", "4c", 0.1457, 0.25, 0.2354], ["As", "4c", 0.0013, 0.25, 0.7179], ["S", "4c", 0.313, 0.25, 0.2379]], "relaxed_in": "r²SCAN", "starting_structure": "a calculated one from the Open Quantum Materials Database"}, "ground_state": {"method": "r²SCAN", "program": "dft", "energy_above_hull_meV_per_atom": 0, "magnetic_order": "none"}, "notes_on_the_results": {"notes": ["Its energy isn't settled. It seems to shift the Fermi level of so small a supercell, which can make its energy far too high. In a supercell of 96 atoms that repeats every 10.8 Å, the calculation gave 7.49 eV for the vacancy, against hcp Y (space group P6_3/mmc, ferromagnetic in r²SCAN, unlike the real metal; the moments lower that metal by about 40 meV per Y atom). A lone vacancy's energy in this crystal may be very different, so nothing here counts as a value. A learned potential (PET-OMat) gave DFT its first guess.", "The remaining notes are on the crystal's structure and ground state.", "The ground state's bands, in r²SCAN, touch or overlap only slightly, and that functional can close a real gap."]}, "run_times": {"this_property": ["The learned potential PET-OMat, relaxations of a supercell with a vacancy (95 atoms, 1 defect position): 36 s on 16 vCPUs (AMD EPYC).", "r²SCAN relaxation in a fixed cell, 3 runs (8 k-points): from 57 s (96 atoms, 5 steps) to 1.9 min (95 atoms, 10 steps) on 16 vCPUs (AMD EPYC), summing to 4.6 min.", "r²SCAN single point, 7 runs: from 41 s (95 atoms, 8 k-points) to 2.1 min (96 atoms, 32 k-points) on 16 vCPUs (AMD EPYC), summing to 11 min.", "r²SCAN single point, 2 runs (12 atoms): 12 s (64 k-points) and 25 s (256 k-points) on 4 vCPUs (AMD EPYC).", "Together these used 4.3 vCPU-hours.", "Its runs, timed or not, include those on the perfect crystal, but not any shared ones behind its element's energy."]}}